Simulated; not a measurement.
{"material": "amorphous SiO₂/largely crystalline HfO₂ with an oxide layer of 75% Sr and 25% Ga", "family": "dipole layers between amorphous silica and largely crystalline hafnia", "design": {"dopant": "Sr", "codopant": "Ga", "share": 25}, "added_cations_1e14_per_cm2": {"Ga": 1.81, "Sr": 5.44}, "method": "Learned potentials made this structure. NEP89 quenched the two films, and PET-MAD relaxed them, and then, with every mass set to 25 u, melted the middle of the stack at 5000 K, held it at 3200 K for 4.5 ps, cooled it to 1400 K in 9 ps and then to 100 K, and relaxed it. r²SCAN at 500 eV (PAW, Γ point, dipole correction) then relaxed it for up to 12 steps, towards 0.12 eV/Å. Atoms tagged 0 stayed where the potentials put them, and those tagged 2 moved as one body. The undoped stacks' and crystalline oxides' values were calculated beforehand in the DFT code, with the same PAW files. A threshold shift is the vacuum step of a blank, which is the same stack with a layer of HfO₂, less this stack's.", "check_against_measurements": "This method missed its check: for six elements, differences between mean shifts were 0.32 V off, where 0.25 was allowed and predicting no change gives 0.44. That supports a large change's direction, and not its size. The other quantities are unchecked. No measured shift was compared for Ga. Measured with Sr alone, in other stacks: the most negative of five caps of unknown dose (Kirsch et al., Applied Physics Letters, 2008), whose shifts were 0.25 to 0.6 V in size (Sivasubramani et al., VLSI Symposium 2007).", "limits": "There is no silicon channel, gate metal or fixed charge, and the layer was put at the interface by hand. The potentials have no explicit long-range electrostatics. PET-MAD's energies favour large dipoles more than r²SCAN's do, so it probably exaggerates differences between layers. The slab's free faces can set its gap. The melt's height is fixed by an assumed volume for each oxide, which the added thickness mostly repeats.", "note": "This is one small glass. Its step scatters from glass to glass by 0.6 to 1.2 V, depending on the layer, so only the mean of many is a prediction. A state's shares are as the DFT code divides it among the atoms, and another division would give other shares.", "zero_of_the_shifts": "The blank only adds HfO₂ to HfO₂, which should shift nothing, yet its vacuum step lies 0.26 ± 0.05 V from that of the stack with no layer, for an unknown cause. So the zero of these shifts is unsure by about that much, and those from the blank were mostly more negative than the measured ones.", "threshold_shift_of_all_cells_V": {"mean": -0.777, "standard_error": 0.074, "cells": 128, "mean_from_the_stack_with_no_layer": -0.512}, "r2SCAN": {"vacuum_step_hafnia_less_silica_eV": -1.449, "slab_gap_eV": 3.774, "highest_filled_state_shares": {"O": 0.94, "Si": 0.01, "Hf": 0.04, "Sr": 0.01, "Ga": 0.0}, "lowest_empty_state_shares": {"O": 0.42, "Si": 0.0, "Hf": 0.58, "Sr": 0.0, "Ga": 0.0}, "threshold_shift_V": 0.702, "largest_force_left_eV_per_angstrom": 0.119, "dopants": {"Ga": {"effective_coordination_number": 3.91, "oxygen_bond_angstrom": 1.822, "share_of_its_oxygens_on_Si": 0.5, "share_of_its_oxygens_on_Hf": 0.5}, "Sr": {"effective_coordination_number": 5.13, "oxygen_bond_angstrom": 2.541, "share_of_its_oxygens_on_Si": 0.63, "share_of_its_oxygens_on_Hf": 0.59}}, "Si_O_Si_bridges": 39, "oxygens_on_one_Si": 18, "O_O_bonds": 0}, "structure_from_the_learned_potentials": {"cell_angstrom": [10.5, 10.5, 29.0], "elements": "O Si Si O Si Si O O O O O O O O Si Si O Si O O Si O Si O O O O O O O O O Si Si Si Si O Si O O O O O O O O O Si Si Si O O Si O Si Si Si O O Si O Si O O O O O O O O Si O O O O Hf O Hf Hf O O Hf O O Hf O O O O O O O O O Hf O O O O Hf Hf O Hf Hf Hf O O Hf O Hf O O Hf Hf Hf O Hf O Hf Hf O Hf O O O O O O O O O O O O Hf O O Hf O O Hf Hf O O O Sr Ga O O Sr O O Ga Sr O Sr Sr O Sr O O", "tags": "00111101010010011110101010000111100000111001111110000100010111100000100121211221211121122222111212121221122221222221121211111112212111122221121211111111111111111", "positions_angstrom": [[3.792, 8.636, 7.699], [7.759, 6.128, 5.966], [9.832, 1.166, 9.508], [5.274, 9.384, 12.274], [10.449, 8.827, 8.927], [2.025, 9.54, 11.095], [2.529, 9.743, 5.77], [4.098, 5.263, 9.926], [0.84, 8.974, 7.574], [9.462, 10.115, 9.115], [9.82, 1.981, 8.102], [0.315, 0.647, 6.082], [0.861, 8.797, 10.235], [5.934, 2.507, 5.676], [5.158, 8.145, 8.441], [8.128, 9.382, 16.633], [6.252, 1.111, 12.932], [3.158, 1.21, 9.113], [0.733, 1.118, 10.372], [5.305, 6.587, 8.058], [9.459, 2.639, 11.997], [7.894, 6.068, 7.577], [4.943, 5.319, 11.343], [7.062, 10.428, 5.63], [6.318, 2.946, 9.804], [6.581, 5.103, 5.518], [7.075, 1.338, 7.828], [5.059, 8.904, 5.393], [7.426, 7.683, 5.557], [5.345, 8.238, 10.027], [2.992, 8.246, 11.341], [6.347, 0.357, 10.292], [6.589, 10.456, 11.897], [0.003, 4.905, 6.105], [1.467, 10.311, 6.855], [2.9, 5.617, 5.899], [6.392, 8.9, 7.698], [5.436, 4.038, 5.984], [1.6, 10.068, 12.522], [4.546, 4.176, 12.352], [8.854, 1.897, 10.579], [0.161, 3.307, 5.952], [8.515, 2.015, 5.779], [4.858, 6.771, 12.168], [9.58, 1.671, 13.24], [8.27, 3.696, 12.276], [2.675, 2.596, 9.844], [8.552, 4.849, 16.536], [6.115, 1.51, 9.143], [7.073, 1.446, 6.21], [10.377, 5.223, 7.704], [4.625, 1.343, 8.408], [3.629, 8.592, 6.064], [8.812, 5.149, 9.906], [6.535, 8.962, 6.059], [9.963, 1.967, 6.482], [4.356, 5.309, 8.323], [2.478, 2.346, 12.436], [9.2, 5.596, 5.384], [1.604, 2.394, 11.083], [3.092, 0.015, 10.244], [4.555, 8.184, 11.475], [0.342, 3.362, 11.437], [1.372, 5.433, 5.431], [4.016, 4.548, 5.312], [2.956, 5.472, 7.525], [5.168, 4.098, 7.599], [2.117, 0.875, 7.929], [9.614, 5.634, 15.612], [3.246, 7.139, 5.492], [9.157, 5.873, 8.557], [8.388, 7.996, 15.814], [4.26, 7.488, 23.688], [0.789, 6.964, 18.652], [0.763, 10.302, 23.643], [6.049, 9.712, 19.291], [2.462, 0.48, 15.527], [0.762, 3.683, 22.153], [4.263, 8.934, 22.166], [0.733, 9.243, 20.078], [6.014, 5.098, 21.671], [10.184, 7.116, 16.848], [9.115, 3.394, 17.099], [7.131, 4.611, 15.763], [4.261, 3.682, 22.155], [7.365, 0.78, 19.359], [3.595, 8.274, 15.032], [6.014, 10.347, 21.681], [0.761, 5.048, 23.628], [7.76, 10.302, 23.642], [7.764, 5.049, 23.628], [2.512, 5.096, 21.672], [0.739, 3.994, 19.68], [8.674, 5.789, 17.914], [1.977, 5.188, 18.478], [7.759, 2.244, 23.684], [4.066, 5.458, 15.08], [7.759, 7.489, 23.686], [1.682, 3.269, 15.101], [6.011, 6.344, 23.258], [3.058, 3.914, 13.718], [4.26, 2.242, 23.686], [0.762, 8.936, 22.168], [2.399, 8.104, 19.398], [9.496, 3.256, 19.033], [2.512, 2.568, 21.871], [9.512, 7.821, 21.876], [7.762, 8.935, 22.167], [9.51, 10.348, 21.686], [6.1, 2.371, 19.462], [6.011, 7.821, 21.875], [2.511, 10.349, 21.684], [9.511, 6.343, 23.258], [9.51, 1.101, 23.267], [2.511, 6.344, 23.258], [2.774, 9.093, 17.82], [3.022, 1.446, 19.897], [0.762, 2.244, 23.682], [9.437, 10.093, 19.558], [6.011, 1.097, 23.265], [0.901, 8.235, 15.542], [2.388, 6.621, 14.96], [2.122, 1.69, 18.287], [4.2, 3.076, 20.096], [3.268, 6.327, 19.296], [4.347, 8.813, 20.064], [6.009, 2.985, 17.688], [9.511, 2.569, 21.872], [4.266, 10.3, 23.64], [6.642, 9.216, 17.417], [4.263, 5.048, 23.628], [7.71, 3.624, 19.98], [1.529, 5.884, 16.6], [5.558, 6.079, 17.498], [5.128, 4.438, 16.589], [9.512, 5.096, 21.67], [6.01, 2.569, 21.872], [7.76, 3.683, 22.153], [2.512, 7.822, 21.876], [3.303, 3.994, 17.486], [2.682, 2.292, 16.364], [2.512, 1.099, 23.266], [7.735, 8.801, 20.048], [0.762, 7.488, 23.687], [6.496, 5.467, 10.944], [3.785, 0.535, 13.471], [2.419, 9.284, 16.077], [2.021, 5.568, 13.393], [9.371, 9.182, 17.749], [5.884, 7.406, 15.514], [8.255, 0.149, 15.688], [4.293, 2.761, 15.167], [7.519, 3.986, 10.631], [9.948, 9.932, 13.835], [4.733, 0.781, 19.178], [6.835, 6.22, 19.488], [7.552, 2.259, 14.596], [9.549, 7.46, 8.971], [7.781, 7.492, 10.847], [7.896, 9.525, 12.093], [9.992, 1.413, 19.21]]}, "structure_after_r2SCAN": {"cell_angstrom": [10.5, 10.5, 29.0], "elements": "O Si Si O Si Si O O O O O O O O Si Si O Si O O Si O Si O O O O O O O O O Si Si Si Si O Si O O O O O O O O O Si Si Si O O Si O Si Si Si O O Si O Si O O O O O O O O Si O O O O Hf O Hf Hf O O Hf O O Hf O O O O O O O O O Hf O O O O Hf Hf O Hf Hf Hf O O Hf O Hf O O Hf Hf Hf O Hf O Hf Hf O Hf O O O O O O O O O O O O Hf O O Hf O O Hf Hf O O O Sr Ga O O Sr O O Ga Sr O Sr Sr O Sr O O", "tags": "00111101010010011110101010000111100000111001111110000100010111100000100121211221211121122222111212121221122221222221121211111112212111122221121211111111111111111", "positions_angstrom": [[3.792, 8.636, 7.699], [7.759, 6.128, 5.966], [9.778, 1.156, 9.486], [5.242, 9.431, 12.271], [10.428, 8.833, 8.915], [2.021, 9.557, 11.074], [2.529, 9.743, 5.77], [4.063, 5.306, 9.921], [0.84, 8.974, 7.574], [9.421, 10.109, 9.086], [9.82, 1.981, 8.102], [0.315, 0.647, 6.082], [0.836, 8.845, 10.223], [5.934, 2.507, 5.676], [5.158, 8.145, 8.441], [7.828, 9.572, 16.306], [6.245, 1.172, 12.859], [3.157, 1.233, 9.093], [0.678, 1.132, 10.344], [5.305, 6.587, 8.058], [9.436, 2.731, 11.892], [7.894, 6.068, 7.577], [4.9, 5.371, 11.338], [7.062, 10.428, 5.63], [6.259, 2.956, 9.788], [6.581, 5.103, 5.518], [7.075, 1.338, 7.828], [5.059, 8.904, 5.393], [7.426, 7.683, 5.557], [5.374, 8.246, 10.025], [2.999, 8.258, 11.238], [6.319, 0.361, 10.258], [6.558, 10.486, 11.854], [0.003, 4.905, 6.105], [1.467, 10.311, 6.855], [2.9, 5.617, 5.899], [6.392, 8.9, 7.698], [5.436, 4.038, 5.984], [1.596, 10.058, 12.504], [4.452, 4.241, 12.334], [8.799, 1.917, 10.532], [0.161, 3.307, 5.952], [8.515, 2.015, 5.779], [4.849, 6.828, 12.181], [9.61, 1.809, 13.148], [8.237, 3.766, 12.202], [2.624, 2.639, 9.743], [8.226, 5.118, 16.149], [6.104, 1.516, 9.126], [7.073, 1.446, 6.21], [10.377, 5.223, 7.704], [4.625, 1.343, 8.408], [3.629, 8.592, 6.064], [8.776, 5.146, 9.89], [6.535, 8.962, 6.059], [9.963, 1.967, 6.482], [4.356, 5.309, 8.323], [2.362, 2.43, 12.311], [9.2, 5.596, 5.384], [1.523, 2.449, 10.946], [3.076, 0.077, 10.261], [4.558, 8.228, 11.445], [0.282, 3.458, 11.251], [1.372, 5.433, 5.431], [4.016, 4.548, 5.312], [2.956, 5.472, 7.525], [5.168, 4.098, 7.599], [2.117, 0.875, 7.929], [9.311, 5.881, 15.237], [3.246, 7.139, 5.492], [9.157, 5.873, 8.557], [8.086, 8.226, 15.434], [3.855, 7.795, 23.308], [0.433, 7.164, 18.348], [0.357, 10.609, 23.264], [5.653, 9.982, 18.883], [2.179, 0.702, 15.249], [0.357, 3.989, 21.774], [3.857, 9.241, 21.786], [0.333, 9.511, 19.711], [5.609, 5.404, 21.292], [9.88, 7.341, 16.533], [8.763, 3.645, 16.696], [6.805, 4.902, 15.378], [3.856, 3.988, 21.776], [6.968, 1.028, 19.018], [3.336, 8.469, 14.763], [5.609, 10.654, 21.302], [0.356, 5.354, 23.248], [7.354, 10.608, 23.263], [7.359, 5.355, 23.249], [2.107, 5.403, 21.293], [0.351, 4.236, 19.33], [8.346, 6.028, 17.538], [1.659, 5.42, 18.163], [7.354, 2.551, 23.304], [3.726, 5.656, 14.804], [7.354, 7.795, 23.307], [1.348, 3.523, 14.847], [5.606, 6.65, 22.878], [2.768, 4.106, 13.494], [3.854, 2.549, 23.307], [0.357, 9.242, 21.789], [2.016, 8.343, 19.07], [9.114, 3.526, 18.644], [2.107, 2.874, 21.491], [9.107, 8.128, 21.497], [7.356, 9.242, 21.787], [9.105, 10.654, 21.307], [5.726, 2.627, 19.11], [5.606, 8.127, 21.496], [2.106, 10.655, 21.304], [9.106, 6.649, 22.879], [9.105, 1.407, 22.888], [2.106, 6.65, 22.878], [2.372, 9.333, 17.498], [2.661, 1.685, 19.562], [0.356, 2.551, 23.303], [9.04, 10.354, 19.191], [5.606, 1.403, 22.885], [0.609, 8.443, 15.224], [2.093, 6.845, 14.641], [1.7, 1.94, 18.006], [3.825, 3.331, 19.732], [2.937, 6.595, 18.934], [3.945, 9.123, 19.702], [5.747, 3.205, 17.327], [9.105, 2.876, 21.493], [3.86, 10.607, 23.26], [6.321, 9.442, 17.04], [3.857, 5.354, 23.249], [7.336, 3.894, 19.606], [1.221, 6.113, 16.283], [5.254, 6.281, 17.169], [4.811, 4.636, 16.272], [9.107, 5.403, 21.291], [5.604, 2.875, 21.492], [7.355, 3.99, 21.774], [2.107, 8.129, 21.496], [2.995, 4.212, 17.196], [2.327, 2.513, 16.094], [2.106, 1.405, 22.886], [7.329, 9.079, 19.68], [0.356, 7.795, 23.308], [6.45, 5.496, 10.939], [3.749, 0.729, 13.358], [2.13, 9.497, 15.74], [1.772, 5.779, 13.066], [9.031, 9.298, 17.45], [5.62, 7.554, 15.13], [8.085, 0.392, 15.483], [3.954, 2.949, 14.939], [7.448, 4.015, 10.572], [9.817, 10.069, 13.646], [4.35, 1.057, 18.748], [6.52, 6.511, 19.134], [7.526, 2.484, 14.43], [9.547, 7.455, 8.988], [7.896, 7.403, 11.005], [7.862, 9.553, 12.036], [9.547, 1.67, 18.773]]}, "run_times": ["melt and quench of 2 cells with the learned potential PET-MAD, 64 runs (161 atoms): 2,079 to 7,228 s each on 4 vCPUs (AMD EPYC, Intel Xeon).", "r²SCAN relaxation, 128 runs (161 atoms): 100 to 903 s each on 16 vCPUs (AMD EPYC, Intel Xeon).", "HSE06 single point, 4 runs (161 atoms): 386 to 603 s each on 16 vCPUs (AMD EPYC)."]}